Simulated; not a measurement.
{"formula": "WMoSe4", "space_group": "P-6m2", "property": "effective masses", "method": {"name": "r²SCAN+rVV10 without spin–orbit coupling or phonons, as the bare bands' conductivity masses, averaged over each edge's carriers at 300 K", "program": "The DFT code and BoltzTraP2 26.3.1", "known_error": "In our tests against HSE06 with spin–orbit coupling, r²SCAN's mean masses were 8% off for the electrons of 12 semiconductors and 13% off for the holes of nine, which were mostly too light."}, "notes": ["A carrier's mass is the harmonic mean over directions.", "The distance to the next band is the least at one k-point, among the states within 0.1 eV of the edge.", "Spin–orbit coupling on its heavy atoms can change the masses markedly.", "Coordinates of k are in the reciprocal axes of the conventional cell."], "caution": "Some of these results are doubtful; see the notes after them.", "structure": {"cell": {"a": 3.305, "c": 13.125}, "sites": [["W", "1a", 0, 0, 0], ["Mo", "1d", "1/3", "2/3", 0.5], ["Se", "2h", "1/3", "2/3", 0.1267], ["Se", "2i", "2/3", "1/3", 0.3737]], "relaxed_in": "r²SCAN+rVV10", "starting_structure": "a calculated one from the Open Quantum Materials Database"}, "values": {"electron_mass_mₑ": 0.72, "electron_masses_by_direction_mₑ": {"in the ab plane": 0.65, "along c": 0.95}, "electron_density_of_states_mass_mₑ": 2.9, "effective_density_of_conduction_states_at_300_K_per_cm3": 1.2e+20, "conduction_bottom_at": "near k = (0.18, 0.18, 0)", "distance_to_the_next_conduction_band_eV": 0.35, "hole_mass_mₑ": 0.94, "hole_masses_by_direction_mₑ": {"in the ab plane": 0.84, "along c": 1.3}, "hole_density_of_states_mass_mₑ": 0.93, "effective_density_of_valence_states_at_300_K_per_cm3": 2.3e+19, "valence_top_at": "Γ", "distance_to_the_next_valence_band_eV": 0.37}, "ground_state": {"method": "r²SCAN+rVV10", "program": "dft", "energy_above_hull_meV_per_atom": 3, "magnetic_order": "none"}, "notes_on_the_results": {"notes": ["The conduction band comes within 0.02 eV of its bottom at a point near k = (0.19, 0.18, 0) too.", "HSE06 puts the conduction bottom at K, so the electrons' masses may differ from these.", "The remaining notes are on the crystal's structure and ground state.", "The crystal's relaxation began in space group Amm2 with 6 atoms in the primitive cell, and ended within 0.03 Å of the higher symmetry of space group P-6m2.", "At its size, the gap in r²SCAN+rVV10 is typically 20 to 40% too narrow, by our tests, and can be under half the real one."]}, "run_times": {"this_property": ["r²SCAN+rVV10 single point with band energies, 2 runs (6 atoms, 96 k-points): 9 s (bands at 1 k-point) and 11 s (bands at 114 k-points) on 4 vCPUs (AMD EPYC).", "r²SCAN+rVV10 single point with band energies, 4 runs (6 atoms, 96 k-points): from 9 s to 13 s (both of those: bands at 320 k-points) on 16 vCPUs (AMD EPYC), summing to 43 s.", "BoltzTraP2, band interpolation and Boltzmann transport (6 atoms, 4 bands, 604 irreducible k-points): 8 s on 4 vCPUs (Intel Xeon).", "Together these used 13 vCPU-minutes."]}}